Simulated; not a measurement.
{"material": "TaC on GaN(10-10)", "family": "contacts to nitride semiconductors", "design": {"semiconductor": "GaN", "face": "(10-10)", "contact": "TaC"}, "name": "TaC on GaN(10-10)", "semiconductor": "GaN", "semiconductor_face": "(10-10)", "contact": "TaC", "contact_structure": "rock salt", "contact_space_group": "Fm-3m", "spin": "none, so any magnetic order is left out", "terminating_element": null, "segregated_element": null, "method": "Periodic cells of alternating semiconductor and contact, each with two interfaces and its own orientation of the contact, which takes the strain. The learned potential PET-MAD chose each cell's endings and arrangement. Our DFT code then relaxed all but the semiconductor's middle in r²SCAN (PAW, 480 eV). A barrier joins r²SCAN's Fermi level to the bulk's HSE06 band edges through the electrostatic potential in that middle, with spin–orbit coupling in the valence edge. It and the interface energy are means of the cell's two interfaces. The interface energy is against the bulk semiconductor and the strained contact, whose strain energy is the learned potential's, at the chemical potentials given, which are in the middle of any range that is left free, and against the pure element for any added atoms. That with no reservoir has each cell at the potentials that favour it least, of those that the two crystals allow. A relaxation has settled once its forces are under 0.12 eV/Å and the next step promises under 0.03 eV, or once they are under 0.35 eV/Å and two steps have gained under 0.03 eV.", "check_against_measurements": {"summary": "This method failed its comparison with measurements on such contacts. Against published electron barriers of 13 contacts on GaN and AlN, it was 1.16 eV off (root mean square), though studies of n-type and p-type layers differ by more than that among themselves. Within one study, the difference between two contacts was 1.00 eV off, which is worse than the 0.42 eV of predicting none. AlGaN₂, BN, most compounds and interface energies are unchecked. That comparison came before the search was made to favour stoichiometric faces, and a rerun of most of its cases was still worse than predicting none. The calculated gaps of GaN and AlN are 3.15 and 5.61 eV, against a measured 3.43 (Liu et al., MRS Proceedings) and 6.02 (Physical Review B 82, 075208, 2010). So these values are this method's, and aren't known to be a real contact's.", "properties": {}}, "notes": ["every interface is clean and at 0 K; the search lets the outer 3 to 4 Å of each crystal mix, which for a reactive metal can take up most or all of the contact, as that may be only 11 Å thick", "the search is short and can miss the lowest arrangement, and the barriers have no image lowering or band bending", "the k-mesh is shifted to leave out the zone's centre, so states at a band's very edge aren't sampled; a negative barrier means that the Fermi level lies in the band, and its size is rough", "VASP supplied the band edges' small steps from the k-mesh to the true extrema, and the spin–orbit shift", "in choosing the cells, any more or less N than a stoichiometric face has was priced at whichever end of the semiconductor's range of chemical potentials favours it least"], "electron_barrier_eV": 0.61, "hole_barrier_eV": 2.54, "hse06_band_gap_eV": 3.15, "interface_energy_J_per_m2": 1.63, "interface_energy_with_no_reservoir_J_per_m2": 2.26, "values_are": "means over the cells", "cells_without_a_result": 0, "barrier_standard_error_eV": 0.21, "barrier_standard_error_is": "from these cells' scatter", "chemical_potentials_against_the_elements_eV": {"Ga": -0.65, "N": -0.65, "Ta": -0.74, "C": -0.74}, "cells": [{"contact_face": "(311)", "contact_strains_percent": [1.1, -0.7], "area_angstrom2": 66.2, "formula": "C36Ga58N59Ta41", "electron_barrier_eV": 0.82, "hole_barrier_eV": 2.34, "interface_energy_J_per_m2": 1.63, "rough_electron_barriers_at_the_semiconductors_upper_and_lower_faces_from_the_field_in_its_middle_eV": [1.12, 0.51], "k_mesh": [4, 4, 1], "largest_force_eV_per_angstrom": 0.082, "relaxation_settled": true, "thickest_mixed_layer_angstrom": 0.4, "contact_atoms": 77, "contact_atoms_over_3.6_angstrom_from_the_semiconductors": 46, "structure_from_the_learned_potential": {"lattice_angstrom": [[6.377, 0.0, 0.0], [0.0, 10.388, 0.0], [-0.838, -0.294, 34.188]], "species": ["Ta", "Ta", "Ta", "Ta", "C", "C", "C", "C", "Ta", "Ta", "Ta", "Ta", "C", "C", "C", "C", "Ta", "Ta", "Ta", "Ta", "N", "N", "Ga", "Ga", "Ta", "Ga", "N", "N", "Ga", "Ga", "Ga", "N", "N", "Ga", "N", "N", "N", "N", "Ga", "Ga", "Ga", "Ga", "N", "Ga", "N", "Ga", "N", "Ga", "N", "Ga", "N", "Ga", "N", "Ga", "N", "Ga", "N", "Ga", "N", "Ga", "N", "Ga", "N", "Ga", "N", "Ga", "N", "Ga", "N", "Ga", "N", "Ga", "N", "Ga", "N", "Ga", "N", "Ga", "N", "Ga", "N", "Ga", "N", "Ga", "N", "Ga", "N", "Ga", "N", "Ga", "N", "Ga", "N", "Ga", "N", "Ga", "N", "Ga", "N", "Ga", "N", "Ga", "N", "Ga", "N", "Ga", "Ga", "Ga", "Ga", "N", "N", "N", "N", "N", "N", "N", "N", "Ga", "Ga", "Ga", "Ga", "N", "Ga", "Ga", "Ga", "Ga", "N", "N", "N", "N", "Ga", "N", "N", "N", "Ga", "Ga", "Ga", "N", "Ta", "Ta", "Ta", "Ta", "C", "C", "C", "C", "Ta", "Ta", "Ta", "Ta", "C", "C", "C", "C", "Ta", "Ta", "Ta", "Ta", "C", "C", "C", "C", "Ta", "Ta", "Ta", "Ta", "C", "C", "C", "C", "Ta", "Ta", "Ta", "Ta", "C", "C", "C", "C", "Ta", "Ta", "Ta", "Ta", "C", "C", "C", "C", "Ta", "Ta", "Ta", "Ta", "C", "C", "C", "C"], "cartesian_positions_angstrom": [[3.224, 4.425, -12.831], [6.343, 4.43, -12.836], [4.785, 9.653, -12.78], [1.596, 9.609, -12.677], [1.595, 5.874, -12.11], [4.785, 5.879, -12.064], [0.007, 0.674, -12.061], [3.185, 0.673, -12.061], [1.594, 2.156, -11.428], [4.782, 2.153, -11.409], [3.247, 7.361, -11.368], [6.319, 7.363, -11.369], [6.35, 3.521, -10.692], [3.216, 3.52, -10.689], [4.783, 8.735, -10.626], [1.595, 8.7, -10.556], [1.594, 4.89, -10.345], [4.784, 4.978, -10.238], [6.34, 10.108, -10.199], [3.223, 10.106, -10.198], [0.072, 6.086, -9.28], [3.116, 6.084, -9.279], [0.025, 2.178, -9.042], [3.168, 2.179, -9.042], [1.595, 7.475, -8.859], [6.357, 5.182, -7.391], [3.062, 8.375, -7.41], [0.125, 8.375, -7.41], [3.207, 5.18, -7.39], [0.017, 10.36, -7.404], [3.17, 10.36, -7.403], [6.373, 3.219, -7.395], [3.192, 3.218, -7.394], [4.782, 7.795, -6.601], [1.593, 5.842, -6.507], [4.782, 5.82, -6.5], [4.782, 0.59, -6.438], [1.593, 0.633, -6.421], [4.783, 2.544, -6.424], [1.594, 2.572, -6.427], [1.593, 7.834, -6.228], [4.783, -0.032, -4.595], [4.782, 8.393, -4.687], [4.783, 5.206, -4.608], [4.782, 3.245, -4.625], [1.594, 0.042, -4.573], [1.594, 8.476, -4.498], [1.594, 5.183, -4.586], [1.594, 3.242, -4.62], [3.188, 7.792, -3.682], [3.188, 5.836, -3.682], [3.188, 2.599, -3.682], [3.188, 0.642, -3.682], [6.377, 7.792, -3.682], [6.377, 5.836, -3.682], [6.377, 2.599, -3.682], [6.377, 0.642, -3.682], [6.377, 0.002, -1.841], [6.377, 8.433, -1.841], [6.377, 5.196, -1.841], [6.377, 3.239, -1.841], [3.188, 0.002, -1.841], [3.188, 8.433, -1.841], [3.188, 5.196, -1.841], [3.188, 3.239, -1.841], [4.783, 7.792, -0.92], [4.783, 5.836, -0.92], [4.783, 2.599, -0.92], [4.783, 0.642, -0.92], [1.594, 7.792, -0.92], [1.594, 5.836, -0.92], [1.594, 2.599, -0.92], [1.594, 0.642, -0.92], [1.594, 0.002, 0.92], [1.594, 8.433, 0.92], [1.594, 5.196, 0.92], [1.594, 3.239, 0.92], [4.783, 0.002, 0.92], [4.783, 8.433, 0.92], [4.783, 5.196, 0.92], [4.783, 3.239, 0.92], [6.377, 7.792, 1.841], [6.377, 5.836, 1.841], [6.377, 2.599, 1.841], [6.377, 0.642, 1.841], [3.188, 7.792, 1.841], [3.188, 5.836, 1.841], [3.188, 2.599, 1.841], [3.188, 0.642, 1.841], [3.188, 0.002, 3.682], [3.188, 8.433, 3.682], [3.188, 5.196, 3.682], [3.188, 3.239, 3.682], [6.377, 0.002, 3.682], [6.377, 8.433, 3.682], [6.377, 5.196, 3.682], [6.377, 3.239, 3.682], [1.596, 7.795, 4.596], [1.599, 5.838, 4.601], [1.591, 2.602, 4.604], [1.586, 0.646, 4.599], [4.79, 7.792, 4.584], [4.789, 5.836, 4.599], [4.78, 2.603, 4.602], [4.775, 0.648, 4.594], [4.741, 10.396, 6.417], [4.82, 5.191, 6.423], [1.628, 5.195, 6.426], [1.555, 10.394, 6.425], [4.819, 8.44, 6.419], [1.616, 8.436, 6.443], [4.764, 3.24, 6.457], [1.573, 3.241, 6.462], [3.236, 5.833, 7.342], [3.138, 0.655, 7.34], [6.319, 0.649, 7.346], [0.044, 5.847, 7.353], [3.24, 7.792, 7.32], [0.023, 7.806, 7.363], [3.164, 2.607, 7.386], [6.35, 2.606, 7.387], [3.319, 8.437, 9.129], [3.046, 10.401, 9.15], [3.32, 5.207, 9.156], [6.218, 10.423, 9.161], [0.115, 5.211, 9.162], [0.069, 8.453, 9.225], [6.296, 3.264, 9.24], [3.131, 3.256, 9.245], [1.4, 0.721, 10.076], [1.742, 7.868, 10.062], [1.757, 5.868, 10.118], [4.931, 5.859, 10.124], [4.587, 0.638, 10.138], [1.489, 2.72, 10.264], [4.892, 7.932, 10.287], [4.68, 2.688, 10.306], [2.292, 8.967, 11.599], [1.011, 0.121, 12.019], [5.353, 5.313, 12.052], [4.072, 10.385, 12.071], [2.161, 5.291, 12.083], [5.651, 1.343, 12.682], [0.649, 6.548, 12.696], [3.812, 6.515, 12.72], [2.486, 1.34, 12.717], [4.037, 2.729, 13.354], [2.304, 7.965, 13.386], [0.787, 2.758, 13.374], [5.49, 7.924, 13.419], [5.549, 4.188, 13.983], [0.739, 9.374, 14.014], [2.362, 4.166, 13.985], [3.94, 9.366, 14.029], [5.569, 0.353, 14.736], [3.898, 5.523, 14.749], [0.729, 5.537, 14.752], [2.378, 0.361, 14.78], [0.768, 1.827, 15.354], [3.964, 1.829, 15.346], [2.339, 6.981, 15.417], [5.519, 7.007, 15.369], [5.543, 3.235, 16.002], [2.358, 3.243, 15.996], [0.764, 8.419, 16.05], [3.934, 8.431, 16.041], [2.347, 9.811, 16.782], [5.541, 9.812, 16.759], [3.946, 4.618, 16.764], [0.758, 4.617, 16.757], [0.754, 0.866, 17.378], [3.95, 0.871, 17.376], [2.345, 6.055, 17.414], [5.54, 6.07, 17.382], [3.944, 7.455, 18.087], [0.754, 7.465, 18.082], [5.542, 2.267, 18.077], [2.348, 2.263, 18.073], [2.352, 8.854, 18.777], [5.537, 8.86, 18.767], [3.945, 3.669, 18.755], [0.76, 3.672, 18.752], [5.542, 5.122, 19.392], [2.348, 5.113, 19.408], [0.756, 10.283, 19.445], [3.946, 10.307, 19.402], [3.944, 6.504, 20.14], [0.758, 6.527, 20.136], [5.545, 1.301, 20.154], [2.35, 1.302, 20.154], [0.757, 2.742, 20.762], [3.947, 2.712, 20.761], [2.354, 7.937, 20.807], [5.537, 7.936, 20.801]]}, "structure_relaxed_in_r2scan": {"lattice_angstrom": [[6.377, 0.0, 0.0], [0.0, 10.388, 0.0], [-0.806, -0.281, 34.195]], "species": ["Ta", "Ta", "Ta", "Ta", "C", "C", "C", "C", "Ta", "Ta", "Ta", "Ta", "C", "C", "C", "C", "Ta", "Ta", "Ta", "Ta", "N", "N", "Ga", "Ga", "Ta", "Ga", "N", "N", "Ga", "Ga", "Ga", "N", "N", "Ga", "N", "N", "N", "N", "Ga", "Ga", "Ga", "Ga", "N", "Ga", "N", "Ga", "N", "Ga", "N", "Ga", "N", "Ga", "N", "Ga", "N", "Ga", "N", "Ga", "N", "Ga", "N", "Ga", "N", "Ga", "N", "Ga", "N", "Ga", "N", "Ga", "N", "Ga", "N", "Ga", "N", "Ga", "N", "Ga", "N", "Ga", "N", "Ga", "N", "Ga", "N", "Ga", "N", "Ga", "N", "Ga", "N", "Ga", "N", "Ga", "N", "Ga", "N", "Ga", "N", "Ga", "N", "Ga", "N", "Ga", "N", "Ga", "Ga", "Ga", "Ga", "N", "N", "N", "N", "N", "N", "N", "N", "Ga", "Ga", "Ga", "Ga", "N", "Ga", "Ga", "Ga", "Ga", "N", "N", "N", "N", "Ga", "N", "N", "N", "Ga", "Ga", "Ga", "N", "Ta", "Ta", "Ta", "Ta", "C", "C", "C", "C", "Ta", "Ta", "Ta", "Ta", "C", "C", "C", "C", "Ta", "Ta", "Ta", "Ta", "C", "C", "C", "C", "Ta", "Ta", "Ta", "Ta", "C", "C", "C", "C", "Ta", "Ta", "Ta", "Ta", "C", "C", "C", "C", "Ta", "Ta", "Ta", "Ta", "C", "C", "C", "C", "Ta", "Ta", "Ta", "Ta", "C", "C", "C", "C"], "cartesian_positions_angstrom": [[3.201, 4.439, -12.82], [6.363, 4.44, -12.825], [4.786, 9.684, -12.825], [1.594, 9.679, -12.731], [1.599, 5.896, -12.089], [4.786, 5.917, -12.058], [-0.001, 0.697, -12.06], [3.194, 0.698, -12.06], [1.598, 2.215, -11.46], [4.786, 2.22, -11.449], [3.233, 7.42, -11.448], [6.349, 7.412, -11.442], [6.347, 3.571, -10.695], [3.226, 3.577, -10.696], [4.785, 8.767, -10.678], [1.601, 8.744, -10.64], [1.596, 4.919, -10.33], [4.787, 4.998, -10.246], [6.345, 10.118, -10.223], [3.225, 10.121, -10.219], [0.124, 6.12, -9.244], [3.066, 6.119, -9.242], [0.036, 2.163, -9.067], [3.156, 2.169, -9.068], [1.596, 7.573, -8.881], [6.366, 5.21, -7.405], [3.051, 8.393, -7.367], [0.137, 8.395, -7.367], [3.198, 5.211, -7.404], [0.018, 10.373, -7.433], [3.17, 10.373, -7.435], [6.378, 3.236, -7.409], [3.189, 3.238, -7.409], [4.783, 7.813, -6.612], [1.593, 5.835, -6.456], [4.782, 5.838, -6.494], [4.783, 0.613, -6.439], [1.595, 0.654, -6.423], [4.783, 2.568, -6.448], [1.595, 2.593, -6.441], [1.594, 7.823, -6.222], [4.783, -0.019, -4.616], [4.783, 8.404, -4.67], [4.783, 5.212, -4.622], [4.783, 3.251, -4.618], [1.594, 0.045, -4.596], [1.594, 8.478, -4.482], [1.594, 5.178, -4.592], [1.594, 3.238, -4.604], [3.188, 7.792, -3.682], [3.188, 5.836, -3.682], [3.188, 2.599, -3.682], [3.188, 0.642, -3.682], [6.377, 7.792, -3.682], [6.377, 5.836, -3.682], [6.377, 2.599, -3.682], [6.377, 0.642, -3.682], [6.377, 0.002, -1.841], [6.377, 8.433, -1.841], [6.377, 5.196, -1.841], [6.377, 3.239, -1.841], [3.188, 0.002, -1.841], [3.188, 8.433, -1.841], [3.188, 5.196, -1.841], [3.188, 3.239, -1.841], [4.783, 7.792, -0.92], [4.783, 5.836, -0.92], [4.783, 2.599, -0.92], [4.783, 0.642, -0.92], [1.594, 7.792, -0.92], [1.594, 5.836, -0.92], [1.594, 2.599, -0.92], [1.594, 0.642, -0.92], [1.594, 0.002, 0.92], [1.594, 8.433, 0.92], [1.594, 5.196, 0.92], [1.594, 3.239, 0.92], [4.783, 0.002, 0.92], [4.783, 8.433, 0.92], [4.783, 5.196, 0.92], [4.783, 3.239, 0.92], [6.377, 7.792, 1.841], [6.377, 5.836, 1.841], [6.377, 2.599, 1.841], [6.377, 0.642, 1.841], [3.188, 7.792, 1.841], [3.188, 5.836, 1.841], [3.188, 2.599, 1.841], [3.188, 0.642, 1.841], [3.188, 0.002, 3.682], [3.188, 8.433, 3.682], [3.188, 5.196, 3.682], [3.188, 3.239, 3.682], [6.377, 0.002, 3.682], [6.377, 8.433, 3.682], [6.377, 5.196, 3.682], [6.377, 3.239, 3.682], [1.595, 7.794, 4.603], [1.6, 5.836, 4.594], [1.59, 2.6, 4.613], [1.586, 0.644, 4.592], [4.79, 7.791, 4.592], [4.79, 5.835, 4.592], [4.779, 2.6, 4.611], [4.776, 0.646, 4.587], [4.741, 10.395, 6.425], [4.82, 5.189, 6.43], [1.627, 5.193, 6.433], [1.554, 10.393, 6.431], [4.821, 8.441, 6.413], [1.615, 8.436, 6.435], [4.758, 3.239, 6.452], [1.564, 3.241, 6.457], [3.236, 5.834, 7.333], [3.138, 0.656, 7.328], [6.321, 0.65, 7.338], [0.043, 5.848, 7.345], [3.24, 7.791, 7.323], [0.023, 7.806, 7.371], [3.154, 2.606, 7.397], [6.34, 2.604, 7.401], [3.312, 8.448, 9.114], [3.037, 10.406, 9.158], [3.332, 5.203, 9.164], [6.221, 10.424, 9.172], [0.135, 5.211, 9.169], [0.079, 8.456, 9.211], [6.285, 3.27, 9.239], [3.113, 3.258, 9.241], [1.403, 0.718, 10.072], [1.745, 7.86, 10.063], [1.773, 5.863, 10.11], [4.948, 5.854, 10.116], [4.588, 0.644, 10.112], [1.475, 2.705, 10.272], [4.884, 7.93, 10.291], [4.667, 2.679, 10.309], [2.321, 8.948, 11.598], [1.03, 0.09, 12.056], [5.417, 5.294, 12.051], [4.089, 10.402, 12.088], [2.227, 5.268, 12.101], [5.669, 1.324, 12.674], [0.718, 6.546, 12.704], [3.893, 6.516, 12.732], [2.489, 1.341, 12.705], [4.036, 2.716, 13.371], [2.352, 7.937, 13.367], [0.795, 2.741, 13.371], [5.554, 7.903, 13.421], [5.572, 4.19, 13.976], [0.787, 9.378, 14.027], [2.386, 4.182, 13.989], [3.996, 9.372, 14.012], [5.61, 0.388, 14.748], [3.955, 5.554, 14.76], [0.769, 5.562, 14.76], [2.42, 0.366, 14.762], [0.808, 1.838, 15.368], [3.993, 1.829, 15.368], [2.379, 7.004, 15.398], [5.562, 7.021, 15.378], [5.574, 3.274, 16.01], [2.387, 3.265, 16.015], [0.803, 8.461, 16.061], [3.983, 8.47, 16.044], [2.393, 9.831, 16.762], [5.587, 9.835, 16.751], [3.972, 4.632, 16.746], [0.787, 4.633, 16.749], [0.799, 0.85, 17.372], [3.995, 0.838, 17.382], [2.377, 6.064, 17.393], [5.555, 6.067, 17.383], [3.979, 7.488, 18.094], [0.791, 7.492, 18.088], [5.58, 2.292, 18.074], [2.388, 2.293, 18.075], [2.395, 8.9, 18.76], [5.578, 8.904, 18.749], [3.98, 3.742, 18.73], [0.792, 3.742, 18.732], [5.575, 5.136, 19.392], [2.385, 5.129, 19.405], [0.792, 10.315, 19.414], [3.982, 10.333, 19.39], [3.978, 6.495, 20.122], [0.789, 6.516, 20.106], [5.577, 1.335, 20.125], [2.386, 1.34, 20.118], [0.788, 2.77, 20.733], [3.983, 2.764, 20.74], [2.381, 7.968, 20.773], [5.576, 7.969, 20.772]]}}, {"contact_face": "(111)", "contact_strains_percent": [1.1, -5.0], "area_angstrom2": 33.1, "formula": "C20Ga28N28Ta24", "electron_barrier_eV": 0.41, "hole_barrier_eV": 2.75, "interface_energy_J_per_m2": 1.64, "k_mesh": [6, 6, 1], "largest_force_eV_per_angstrom": 0.02, "relaxation_settled": true, "thickest_mixed_layer_angstrom": 0.0, "contact_atoms": 44, "contact_atoms_over_3.6_angstrom_from_the_semiconductors": 32, "structure_from_the_learned_potential": {"lattice_angstrom": [[3.188, 5.194, 0.0], [-3.188, 5.194, 0.0], [0.005, -2.305, 34.873]], "species": ["Ta", "Ta", "Ta", "Ta", "C", "C", "C", "C", "Ta", "Ta", "Ta", "Ta", "N", "N", "Ga", "Ga", "Ga", "Ga", "N", "N", "N", "N", "Ga", "Ga", "Ga", "N", "Ga", "N", "Ga", "N", "Ga", "N", "Ga", "N", "Ga", "N", "Ga", "N", "Ga", "N", "Ga", "N", "Ga", "N", "Ga", "N", "Ga", "N", "Ga", "N", "Ga", "N", "Ga", "N", "Ga", "N", "Ga", "Ga", "N", "N", "N", "N", "Ga", "Ga", "Ga", "Ga", "N", "N", "Ta", "Ta", "Ta", "Ta", "C", "C", "C", "C", "Ta", "Ta", "Ta", "Ta", "C", "C", "C", "C", "Ta", "Ta", "Ta", "Ta", "C", "C", "C", "C", "Ta", "Ta", "Ta", "Ta", "C", "C", "C", "C"], "cartesian_positions_angstrom": [[-0.005, 2.583, -13.496], [-0.005, 7.777, -13.496], [1.589, 5.166, -13.463], [-1.6, 5.166, -13.463], [-0.008, 6.047, -12.193], [-0.008, 0.853, -12.193], [-1.602, 3.389, -12.131], [1.586, 3.389, -12.131], [-0.01, 4.31, -10.975], [-0.01, 9.504, -10.974], [1.584, 6.776, -10.864], [-1.604, 6.776, -10.864], [-0.007, 5.824, -9.398], [-0.007, 0.63, -9.398], [-0.006, 2.598, -8.984], [-0.006, 7.792, -8.984], [-0.001, 5.212, -7.469], [-0.001, 10.405, -7.468], [0.001, 3.254, -7.244], [0.001, 8.448, -7.244], [1.593, 5.832, -6.513], [-1.595, 5.832, -6.513], [-1.593, 7.778, -6.371], [1.595, 7.778, -6.371], [1.594, 5.2, -4.613], [1.594, 3.244, -4.58], [-1.594, 5.2, -4.613], [-1.594, 3.244, -4.58], [0.0, 2.599, -3.682], [0.0, 0.642, -3.682], [0.0, 7.792, -3.682], [0.0, 5.836, -3.682], [0.0, 0.002, -1.841], [0.0, 8.433, -1.841], [0.0, 5.196, -1.841], [0.0, 3.239, -1.841], [1.594, 2.599, -0.92], [-1.594, 5.836, -0.92], [-1.594, 2.599, -0.92], [1.594, 5.836, -0.92], [-1.594, 5.196, 0.92], [-1.594, 3.239, 0.92], [1.594, 5.196, 0.92], [1.594, 3.239, 0.92], [0.0, 7.792, 1.841], [0.0, 5.836, 1.841], [0.0, 2.599, 1.841], [0.0, 0.642, 1.841], [0.0, 5.196, 3.682], [0.0, 3.239, 3.682], [0.0, 0.002, 3.682], [0.0, 8.433, 3.682], [-1.594, 2.6, 4.616], [1.594, 5.842, 4.566], [1.595, 2.6, 4.616], [-1.595, 5.842, 4.566], [-1.594, 5.189, 6.361], [1.595, 5.189, 6.361], [-1.592, 3.256, 6.542], [1.596, 3.256, 6.542], [-0.0, 5.874, 7.167], [-0.0, 0.68, 7.167], [0.003, 7.826, 7.462], [0.003, 2.632, 7.462], [-0.004, 0.39, 8.993], [-0.004, 5.584, 8.993], [0.001, 7.6, 9.491], [0.001, 2.406, 9.491], [1.59, 6.685, 10.904], [-1.599, 6.685, 10.904], [-0.003, 9.156, 10.985], [-0.003, 3.962, 10.985], [1.592, 4.876, 12.151], [-1.596, 4.876, 12.151], [-0.002, 2.222, 12.23], [-0.002, 7.416, 12.23], [-1.594, 3.108, 13.487], [1.594, 3.108, 13.487], [-0.0, 0.484, 13.526], [0.0, 5.678, 13.526], [-0.001, 3.913, 14.82], [-1.595, 6.527, 14.818], [1.593, 6.527, 14.818], [-0.001, 9.107, 14.82], [-0.001, 7.344, 16.147], [1.594, 4.753, 16.145], [-1.594, 4.753, 16.145], [-0.001, 2.151, 16.147], [-1.595, 2.981, 17.449], [-0.001, 0.384, 17.45], [-0.001, 5.578, 17.45], [1.593, 2.981, 17.449], [-1.595, 6.404, 18.756], [-0.0, 3.811, 18.751], [-0.0, 9.005, 18.751], [1.594, 6.404, 18.756], [-0.001, 7.243, 20.084], [1.594, 4.629, 20.079], [-1.595, 4.629, 20.079], [-0.001, 2.049, 20.084]]}, "structure_relaxed_in_r2scan": {"lattice_angstrom": [[3.188, 5.194, 0.0], [-3.188, 5.194, 0.0], [0.0, -2.212, 34.879]], "species": ["Ta", "Ta", "Ta", "Ta", "C", "C", "C", "C", "Ta", "Ta", "Ta", "Ta", "N", "N", "Ga", "Ga", "Ga", "Ga", "N", "N", "N", "N", "Ga", "Ga", "Ga", "N", "Ga", "N", "Ga", "N", "Ga", "N", "Ga", "N", "Ga", "N", "Ga", "N", "Ga", "N", "Ga", "N", "Ga", "N", "Ga", "N", "Ga", "N", "Ga", "N", "Ga", "N", "Ga", "N", "Ga", "N", "Ga", "Ga", "N", "N", "N", "N", "Ga", "Ga", "Ga", "Ga", "N", "N", "Ta", "Ta", "Ta", "Ta", "C", "C", "C", "C", "Ta", "Ta", "Ta", "Ta", "C", "C", "C", "C", "Ta", "Ta", "Ta", "Ta", "C", "C", "C", "C", "Ta", "Ta", "Ta", "Ta", "C", "C", "C", "C"], "cartesian_positions_angstrom": [[-0.001, 2.588, -13.502], [-0.001, 7.782, -13.502], [1.593, 5.182, -13.491], [-1.595, 5.182, -13.491], [-0.0, 6.052, -12.191], [-0.0, 0.858, -12.191], [-1.595, 3.403, -12.15], [1.594, 3.403, -12.15], [-0.0, 4.305, -10.997], [-0.0, 9.499, -10.997], [1.594, 6.782, -10.877], [-1.594, 6.782, -10.877], [0.0, 5.799, -9.377], [0.0, 0.606, -9.377], [-0.0, 2.59, -8.992], [-0.0, 7.784, -8.992], [0.0, 5.218, -7.471], [0.0, 10.412, -7.471], [0.0, 3.268, -7.233], [0.0, 8.461, -7.233], [1.594, 5.844, -6.495], [-1.594, 5.844, -6.495], [-1.594, 7.792, -6.375], [1.594, 7.792, -6.375], [1.594, 5.201, -4.626], [1.594, 3.247, -4.566], [-1.594, 5.201, -4.626], [-1.594, 3.247, -4.566], [0.0, 2.599, -3.682], [0.0, 0.642, -3.682], [0.0, 7.792, -3.682], [0.0, 5.836, -3.682], [0.0, 0.002, -1.841], [0.0, 8.433, -1.841], [0.0, 5.196, -1.841], [0.0, 3.239, -1.841], [1.594, 2.599, -0.92], [-1.594, 5.836, -0.92], [-1.594, 2.599, -0.92], [1.594, 5.836, -0.92], [-1.594, 5.196, 0.92], [-1.594, 3.239, 0.92], [1.594, 5.196, 0.92], [1.594, 3.239, 0.92], [0.0, 7.792, 1.841], [0.0, 5.836, 1.841], [0.0, 2.599, 1.841], [0.0, 0.642, 1.841], [0.0, 5.196, 3.682], [0.0, 3.239, 3.682], [0.0, 0.002, 3.682], [0.0, 8.433, 3.682], [-1.594, 2.6, 4.63], [1.594, 5.845, 4.549], [1.594, 2.6, 4.63], [-1.594, 5.845, 4.549], [-1.594, 5.189, 6.358], [1.594, 5.189, 6.358], [-1.594, 3.255, 6.519], [1.594, 3.255, 6.519], [-0.0, 5.874, 7.15], [-0.0, 0.68, 7.15], [-0.0, 7.816, 7.466], [-0.0, 2.622, 7.466], [-0.0, 0.38, 9.002], [-0.0, 5.574, 9.002], [-0.0, 7.603, 9.471], [-0.0, 2.409, 9.471], [1.594, 6.671, 10.909], [-1.595, 6.671, 10.909], [-0.0, 9.155, 11.021], [-0.0, 3.961, 11.021], [1.594, 4.858, 12.179], [-1.595, 4.858, 12.179], [-0.0, 2.211, 12.235], [-0.0, 7.405, 12.235], [-1.595, 3.079, 13.517], [1.594, 3.079, 13.517], [-0.0, 0.472, 13.53], [-0.0, 5.666, 13.53], [-0.001, 3.927, 14.84], [-1.595, 6.527, 14.829], [1.594, 6.527, 14.829], [-0.001, 9.121, 14.84], [-0.001, 7.378, 16.164], [1.594, 4.785, 16.176], [-1.595, 4.785, 16.176], [-0.001, 2.184, 16.164], [-1.595, 3.023, 17.456], [-0.001, 0.426, 17.455], [-0.001, 5.619, 17.455], [1.594, 3.023, 17.456], [-1.595, 6.455, 18.738], [-0.001, 3.862, 18.747], [-0.001, 9.056, 18.747], [1.594, 6.455, 18.738], [-0.001, 7.315, 20.074], [1.594, 4.715, 20.078], [-1.595, 4.715, 20.078], [-0.001, 2.121, 20.074]]}}], "notes_on_the_results": {"notes": ["in cell 1 one or more of the contact's atoms have at least four N neighbours, as in their nitride, which the mixed layer's thickness can miss; the barrier is that of this reacted interface", "the search could add or remove atoms at the chemical potentials given, as if from a reservoir, and the interface energy includes what that gained; had the two crystals been their only source, with pure elements left over, the same cells would give 2.26 J/m², or less if those elements reacted in turn"]}, "run_times": ["structure search with the learned potential PET-MAD, 2 runs (100 to 194 atoms): 568 to 898 s each on 16 vCPUs (AMD EPYC).", "r²SCAN relaxation in our DFT code, 2 runs (100 to 194 atoms): 244 to 516 s each on 16 vCPUs (AMD EPYC).", "r²SCAN single point in our DFT code (194 atoms): 1,654 s on 16 vCPUs (Intel Xeon).", "r²SCAN single point in our DFT code (100 atoms): 94 s on 16 vCPUs (AMD EPYC)."]}